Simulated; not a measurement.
{"case": "H as an interstitial at the interface of SiO₂ on Si(001), abrupt model", "method": "The results below are calculated by density functional theory, and not measured. Each follows the name of its functional. The learned potential PET-MAD relaxed 335 starting structures. From its lowest, the roomiest holes and displacements of the best, r²SCAN in our DFT code (PAW, 500 eV, Gaussian smearing of 0.1 eV) relaxed 44 to 0.02 eV/Å on a shifted 3×3 k-mesh, and gave the listed sites' values on 6×6. The slab has a dipole correction. Its two ends are held, at the distance that PET-MAD's relaxation or else the clean cell gave, unless r²SCAN's stress across it was over 0.3 GPa and so reset that. HSE06, also in our DFT code, ran on the whole cell at r²SCAN's structures. Its value is its difference from r²SCAN on 3×3, added to r²SCAN's. Taking that on 2×2 instead moves the energies and shifts that are given by up to 0.10 eV. For the lower density, only each region's lowest site, and any undistorted rival of a distorted one, were relaxed again by r²SCAN in a wider cell, with spin where they had it and values on 3×3. The meshes leave a change of under about 0.03 eV between the densities unresolved. A site has spin only where a moment is given, but HSE06 also allows it on the others that have no wide gap. Nothing has spin–orbit coupling.", "check_against_measurements": "This method failed its check against measurements: at Si/SiO₂, r²SCAN missed six segregation energies from silicon's interior by 0.46 eV (root mean square), binding all five donors and acceptors 0.4 to 0.5 eV too weakly, and HSE06 did no better. Four energies that involve the oxide's interior put the dopant 2.5 to 4.6 eV too high there, and five potential steps missed measured changes in the band offset, mostly at unknown densities of dopant, by 1.06 eV, against 0.64 eV for guessing no change. No measurement tested the offsets themselves, which site is lowest, or any interface but SiO₂ on Si and on SiC.", "numerical_checks": "In 13 cases at insulators, r²SCAN single points in VASP came within 0.06 eV of our DFT code's for one segregation energy each and any shift, and a finer k-mesh moved those by up to 0.03 eV. A longer search found one lower site for that energy, of N by 0.18 eV, and a form of Se in Si that only a dense sheet can take.", "limits": "This is one ordered interface at 0 K, with one dopant atom in each cell. It has no steps, dislocations, vacancies, clusters or second phases, which can dominate a real sample, and nothing tests whether so much of the dopant would dissolve.", "interface": "Calculated figures here are r²SCAN's, unless another method is named. The slab has 29 Å of Si(001), at r²SCAN's lattice constant (a = 5.444 Å), under 15 Å of SiO₂. The oxide is one small network of SiO₄ tetrahedra, of about 2.2 g/cm³ on average, which stands in for the glass but repeats with the cell. The middle of its widest cage is about 2.9 Å from the nearest atom. No bond dangles, and hydrogen closes both outer faces. The cell has four Si atoms that bond both to O and to the semiconductor, with which they are counted. They lie in one plane, and each has two O neighbours. Two O atoms each bridge two of them. It is from 288 networks that were annealed by switching bonds under a model of springs. Of the denser ones with this bonding, the learned potential PET-MAD picked and annealed four of low energy, and r²SCAN's energies chose among those. A real interface has many local structures, and this is only one. It was relaxed in r²SCAN with its top free, and its outer atoms at both ends are held from then on. Two dozen coolings of 3 ps with PET-MAD, which began at 700 to 1900 K, reached no lower structure (by more than 0.015 eV, once r²SCAN had relaxed the nearest).", "definitions": "The segregation energy is that of the cell with H on the lowest site found at the interface, less that with it on the lowest found in one side's interior, both as an interstitial. It is negative where the dopant prefers the interface, which reaches from about 3.9 Å under the boundary to 4.3 Å over it. The boundary is the height at which Si, below, meets SiO₂. The energies in sites count from that lowest site at the interface. Every cell is neutral and has one dopant, so in an interior too the dopants form a sheet. Its carriers can pass to the other side, 1 to 2 nm away, so that reference isn't a bulk crystal's at a set Fermi level. The shift, or potential step, is the rise that the dopant gives to the bands of SiO₂ against those of Si, from the electrostatic potential at each side's deep atoms. H was also tried in place of O or Si, with DFT only where the potential put that near the lowest. Sites that replace different atoms are compared at the chemical potentials that the crystals Si and SiO₂ set, which is the oxygen-poor limit, with silica or germania in the quartz form.", "warnings": ["Some of these results are doubtful; see the notes after them."], "dopant_density_in_1e14_per_cm2": 1.69, "segregation_energy_eV": {"from the interior of Si": {"r2SCAN": -0.09, "HSE06": -0.15}, "from the interior of SiO₂": {"r2SCAN": null, "HSE06": null}}, "potential_step_eV": {"r2SCAN": -0.13, "HSE06": -0.12}, "lowest_site_at_the_interface": {"relaxed_in": "r2SCAN", "place": "the interface", "sort": "as an interstitial", "height_over_the_boundary_A": -0.3, "neighbours": "1 Si at 1.49 Å", "moment_muB": {"r2SCAN": 1.0}}, "partition_energy_eV": {"inside SiO₂ less inside Si": {"r2SCAN": null, "HSE06": null}}, "at_a_lower_density_in_r2SCAN": {"dopant_density_in_1e14_per_cm2": 0.84, "segregation_energy_eV": {"from the interior of Si": -0.08, "from the interior of SiO₂": null}, "potential_step_eV": -0.2, "neighbours_at_the_interface": "2 Si at 1.53 to 1.83 Å"}, "over_all_sorts_of_site_in_r2SCAN": {"lowest_sort": {"at the interface": "in place of O", "inside Si": "as an interstitial"}, "segregation_energy_eV": {"from the interior of Si": -0.7}, "potential_step_eV": -0.16}, "sites": [{"relaxed_in": "r2SCAN", "place": "the interior of Si", "sort": "as an interstitial", "height_over_the_boundary_A": -14.8, "neighbours": "2 Si at 1.61 Å", "counts_as_the_interface": false, "energy_eV": {"r2SCAN": 0.09, "HSE06": 0.15}}, {"relaxed_in": "r2SCAN", "place": "the interior of Si", "sort": "as an interstitial", "height_over_the_boundary_A": -13.4, "neighbours": "2 Si at 1.61 Å", "counts_as_the_interface": false, "energy_eV": {"r2SCAN": 0.1}}, {"relaxed_in": "r2SCAN", "place": "the interface", "sort": "as an interstitial", "height_over_the_boundary_A": -1.2, "neighbours": "1 Si at 1.60 Å", "moment_muB": {"r2SCAN": 1.0}, "counts_as_the_interface": true, "energy_eV": {"r2SCAN": 0.07}, "potential_step_eV": {"r2SCAN": 0.02}}, {"relaxed_in": "r2SCAN", "place": "the interface", "sort": "as an interstitial", "height_over_the_boundary_A": -1.0, "neighbours": "2 Si at 1.55 to 1.73 Å", "counts_as_the_interface": true, "energy_eV": {"r2SCAN": 0.1}, "potential_step_eV": {"r2SCAN": -0.56}}, {"relaxed_in": "r2SCAN", "place": "the interface", "sort": "as an interstitial", "height_over_the_boundary_A": -0.9, "neighbours": "2 Si at 1.56 to 1.75 Å", "counts_as_the_interface": true, "energy_eV": {"r2SCAN": 0.06, "HSE06": 0.1}, "potential_step_eV": {"r2SCAN": -0.56, "HSE06": -0.54}}, {"relaxed_in": "r2SCAN", "place": "the interface", "sort": "in place of O", "height_over_the_boundary_A": -0.4, "neighbours": "1 Si at 1.57 Å", "replaces_atom": 137, "moved_off_that_site_A": 0.4, "moment_muB": {"r2SCAN": 1.0}, "counts_as_the_interface": true, "energy_eV": {"r2SCAN": -0.53}, "potential_step_eV": {"r2SCAN": -0.2}}, {"relaxed_in": "r2SCAN", "place": "the interface", "sort": "as an interstitial", "height_over_the_boundary_A": -0.3, "neighbours": "1 Si at 1.49 Å", "moment_muB": {"r2SCAN": 1.0}, "counts_as_the_interface": true, "energy_eV": {"r2SCAN": 0.0, "HSE06": 0.0}, "potential_step_eV": {"r2SCAN": -0.13, "HSE06": -0.12}}, {"relaxed_in": "r2SCAN", "place": "the interface", "sort": "in place of O", "height_over_the_boundary_A": 0.5, "neighbours": "1 Si at 1.49 Å", "replaces_atom": 138, "moved_off_that_site_A": 0.8, "moment_muB": {"r2SCAN": 1.0}, "counts_as_the_interface": true, "energy_eV": {"r2SCAN": -0.61, "HSE06": -0.65}, "potential_step_eV": {"r2SCAN": -0.16, "HSE06": -0.17}}, {"relaxed_in": "r2SCAN", "place": "the interior of SiO₂", "sort": "in place of O", "height_over_the_boundary_A": 6.0, "neighbours": "1 Si at 1.47 Å", "replaces_atom": 159, "moved_off_that_site_A": 1.0, "moment_muB": {"r2SCAN": 1.0}, "counts_as_the_interface": false, "energy_eV": {"r2SCAN": 0.5}}, {"relaxed_in": "r2SCAN", "place": "the interior of SiO₂", "sort": "in place of O", "height_over_the_boundary_A": 6.4, "neighbours": "1 Si at 1.46 Å", "replaces_atom": 161, "moved_off_that_site_A": 1.5, "largest_move_of_another_atom_A": 1.3, "moment_muB": {"r2SCAN": 1.0}, "counts_as_the_interface": false, "energy_eV": {"r2SCAN": 0.47}, "raises_the_upper_ends_levels_against_the_lowers_by_eV": {"r2SCAN": -0.16}}, {"relaxed_in": "r2SCAN", "place": "the interior of SiO₂", "sort": "as an interstitial", "height_over_the_boundary_A": 9.4, "neighbours": "none within bonding distance", "moment_muB": {"r2SCAN": 1.0}, "counts_as_the_interface": false, "energy_eV": {"r2SCAN": 0.68, "HSE06": 0.65}}, {"relaxed_in": "r2SCAN", "place": "the interior of SiO₂", "sort": "as an interstitial", "height_over_the_boundary_A": 9.6, "neighbours": "none within bonding distance", "moment_muB": {"r2SCAN": 1.0}, "counts_as_the_interface": false, "energy_eV": {"r2SCAN": 0.69}}], "change_in_an_electrons_potential_energy": {"about": "In r²SCAN, with the dopant on that lowest site: the median over the other atoms in slices of 4 Å, against the deep atoms of Si.", "height_over_the_boundary_A": [-29, -26, -22, -18, -14, -10, -6, -2, 3, 7, 10, 14], "eV": [0.0, 0.0, 0.0, 0.0, 0.0, 0.0, -0.03, -0.09, -0.14, -0.12, -0.13, -0.13]}, "why_null": ["For r²SCAN's segregation energy from SiO₂, HSE06's segregation energy from SiO₂, r²SCAN's partition energy, HSE06's partition energy and the lower density's energy from SiO₂: such values for the interior of SiO₂ missed measurements by 2.5 eV or more, so the calculated energies in the oxide are given only in sites."], "structures": {"about": "Cartesian positions in Å, both relaxed in r²SCAN. The doped one has the lowest site at the interface, and began from PET-MAD's relaxed structure. Atoms count from 1.", "cell": [[7.6995, 0.0, 0.0], [0.0, 7.6995, 0.0], [0.0, 0.0, 59.0747]], "boundary_z": 36.48, "held_atoms": [81, 82, 83, 84, 85, 86, 87, 88, 89, 90, 91, 92, 93, 94, 95, 96, 103, 106, 109, 113, 117, 118, 119, 120, 122, 126, 132, 148, 150, 155], "clean": ["Si 3.843 2.349 35.931", "Si 3.910 5.507 36.017", "Si 7.666 1.525 35.892", "Si 0.000 6.081 36.007", "Si 5.747 1.912 34.605", "Si 5.798 5.778 34.652", "Si 1.916 1.953 34.639", "Si 1.952 5.795 34.719", "Si 5.817 3.858 33.279", "Si 5.726 7.686 33.264", "Si 1.970 0.003 33.310", "Si 1.887 3.890 33.304", "Si 3.845 3.860 31.965", "Si 3.836 7.684 31.887", "Si 0.009 0.011 31.967", "Si 0.009 3.881 31.897", "Si 3.846 1.942 30.580", "Si 3.842 5.756 30.556", "Si 0.011 1.927 30.582", "Si 0.001 5.809 30.562", "Si 5.778 1.935 29.223", "Si 5.774 5.785 29.205", "Si 1.927 1.933 29.210", "Si 1.921 5.780 29.196", "Si 5.781 3.855 27.851", "Si 5.770 0.014 27.851", "Si 1.930 0.010 27.845", "Si 1.918 3.853 27.842", "Si 3.852 3.856 26.491", "Si 3.852 0.011 26.482", "Si 7.698 0.009 26.491", "Si 7.697 3.853 26.480", "Si 3.851 1.935 25.123", "Si 3.852 5.781 25.127", "Si 7.698 1.928 25.121", "Si 7.698 5.783 25.127", "Si 5.774 1.931 23.760", "Si 5.775 5.781 23.764", "Si 1.925 1.932 23.763", "Si 1.925 5.781 23.766", "Si 5.775 3.856 22.401", "Si 5.774 0.005 22.401", "Si 1.926 0.005 22.403", "Si 1.924 3.857 22.403", "Si 3.849 3.856 21.041", "Si 3.849 0.005 21.039", "Si 0.000 0.005 21.041", "Si 0.000 3.856 21.040", "Si 3.850 1.930 19.680", "Si 3.849 5.779 19.678", "Si 0.000 1.930 19.680", "Si 0.000 5.780 19.679", "Si 5.775 1.929 18.319", "Si 5.775 5.779 18.318", "Si 1.925 1.929 18.318", "Si 1.925 5.779 18.317", "Si 5.775 3.854 16.957", "Si 5.775 0.004 16.957", "Si 1.925 0.004 16.957", "Si 1.925 3.854 16.956", "Si 3.850 3.853 15.596", "Si 3.850 0.003 15.595", "Si 0.000 0.003 15.596", "Si 0.000 3.853 15.595", "Si 3.850 1.928 14.234", "Si 3.850 5.777 14.235", "Si 0.000 1.928 14.234", "Si 0.000 5.778 14.234", "Si 5.775 1.927 12.873", "Si 5.775 5.777 12.874", "Si 1.925 1.927 12.873", "Si 1.925 5.777 12.874", "Si 5.775 3.852 11.513", "Si 5.775 0.002 11.513", "Si 1.925 0.002 11.513", "Si 1.925 3.852 11.513", "Si 3.850 3.850 10.153", "Si 3.850 0.000 10.153", "Si 7.700 0.000 10.153", "Si 7.700 3.850 10.153", "Si 3.850 1.925 8.796", "Si 3.850 5.775 8.796", "Si 0.000 1.925 8.796", "Si 0.000 5.775 8.796", "Si 5.775 1.925 7.435", "Si 5.775 5.775 7.435", "Si 1.925 1.925 7.435", "Si 1.925 5.775 7.435", "H 5.775 0.771 6.500", "H 5.775 3.079 6.500", "H 5.775 6.929 6.500", "H 5.775 4.621 6.500", "H 1.925 3.079 6.500", "H 1.925 0.771 6.500", "H 1.925 4.621 6.500", "H 1.925 6.929 6.500", "Si 2.503 0.457 43.244", "Si 2.191 3.413 42.902", "Si 4.037 0.150 38.207", "Si 5.508 4.362 40.157", "Si 4.369 4.125 49.252", "Si 5.080 4.545 43.106", "Si 2.013 3.015 51.055", "Si 2.470 4.147 39.978", "Si 6.377 7.444 40.085", "Si 1.561 7.623 50.669", "Si 7.018 1.248 45.543", "Si 1.193 6.640 45.684", "Si 6.255 0.644 50.595", "Si 7.571 4.039 44.654", "Si 5.582 0.017 43.004", "Si 5.006 1.425 47.889", "Si 6.701 3.592 51.201", "Si 0.070 3.739 38.158", "Si 3.050 6.673 48.126", "Si 1.749 7.223 40.291", "H 6.533 4.315 52.465", "H 2.274 3.100 52.499", "H 2.160 6.969 51.837", "H 5.153 7.504 51.079", "O 2.300 6.230 46.774", "O 3.147 3.852 50.273", "O 1.985 6.841 49.324", "O 1.953 0.068 41.785", "O 5.694 1.403 46.439", "O 6.261 2.039 51.434", "O 0.322 0.186 46.231", "O 2.261 3.235 41.296", "O 6.003 3.924 44.262", "O 5.458 6.111 43.092", "O 6.636 3.599 39.301", "O 7.649 7.562 50.820", "O 7.560 2.498 37.176", "O 2.856 0.152 39.306", "O 0.103 2.668 45.480", "O 6.081 0.992 49.020", "O 3.902 3.915 36.449", "O 7.693 7.671 36.447", "O 3.782 0.385 47.885", "O 0.258 7.572 39.765", "O 0.201 5.372 45.500", "O 6.602 0.662 44.080", "O 5.896 5.915 40.153", "O 3.508 4.247 43.390", "O 1.961 5.629 40.343", "O 6.090 0.429 41.524", "O 5.486 3.861 41.692", "O 0.554 3.650 50.724", "O 3.995 6.453 37.362", "O 2.066 1.465 50.578", "O 1.931 7.089 44.309", "O 3.784 1.404 37.243", "O 7.637 5.158 37.368", "O 4.124 5.525 48.493", "O 5.765 4.254 50.058", "O 0.829 4.162 43.343", "O 5.475 0.402 38.914", "O 4.458 2.914 48.187", "O 4.105 0.566 43.270", "O 1.557 3.595 38.774", "O 2.056 1.963 43.591", "O 4.027 4.136 39.540"], "doped": ["Si 3.897 2.287 35.910", "Si 4.064 5.437 36.316", "Si 7.656 1.522 35.827", "Si -0.125 6.075 35.840", "Si 5.742 1.920 34.517", "Si 5.612 5.772 34.579", "Si 1.922 1.962 34.603", "Si 1.586 5.803 34.291", "Si 5.734 3.863 33.188", "Si 5.639 7.691 33.186", "Si 1.888 0.084 33.142", "Si 1.817 3.815 33.145", "Si 3.786 3.845 31.836", "Si 3.777 7.707 31.764", "Si -0.093 0.036 31.845", "Si -0.087 3.852 31.775", "Si 3.769 1.945 30.434", "Si 3.777 5.761 30.449", "Si -0.127 1.926 30.426", "Si -0.062 5.807 30.470", "Si 5.675 1.937 29.052", "Si 5.711 5.786 29.098", "Si 1.827 1.933 29.096", "Si 1.851 5.782 29.091", "Si 5.703 3.871 27.717", "Si 5.694 0.001 27.718", "Si 1.855 0.009 27.731", "Si 1.844 3.856 27.730", "Si 3.773 3.865 26.367", "Si 3.774 0.004 26.359", "Si 7.629 0.005 26.369", "Si 7.629 3.859 26.359", "Si 3.786 1.936 25.007", "Si 3.777 5.782 24.997", "Si 7.636 1.930 25.005", "Si 7.636 5.784 25.001", "Si 5.713 1.932 23.645", "Si 5.710 5.782 23.643", "Si 1.864 1.932 23.644", "Si 1.859 5.782 23.635", "Si 5.720 3.856 22.283", "Si 5.719 0.007 22.282", "Si 1.870 0.009 22.279", "Si 1.868 3.855 22.280", "Si 3.798 3.855 20.921", "Si 3.798 0.006 20.920", "Si -0.054 0.007 20.920", "Si -0.054 3.855 20.919", "Si 3.805 1.931 19.559", "Si 3.805 5.780 19.560", "Si -0.046 1.930 19.558", "Si -0.045 5.781 19.560", "Si 5.732 1.930 18.197", "Si 5.733 5.779 18.199", "Si 1.882 1.930 18.199", "Si 1.883 5.779 18.199", "Si 5.740 3.855 16.837", "Si 5.740 0.004 16.837", "Si 1.891 0.004 16.838", "Si 1.890 3.854 16.838", "Si 3.818 3.853 15.477", "Si 3.818 0.003 15.477", "Si -0.032 0.003 15.477", "Si -0.032 3.853 15.477", "Si 3.826 1.928 14.116", "Si 3.826 5.778 14.116", "Si -0.024 1.928 14.116", "Si -0.024 5.778 14.116", "Si 5.754 1.927 12.756", "Si 5.754 5.777 12.756", "Si 1.904 1.927 12.756", "Si 1.904 5.777 12.755", "Si 5.762 3.852 11.396", "Si 5.761 0.002 11.396", "Si 1.912 0.002 11.396", "Si 1.912 3.852 11.396", "Si 3.839 3.850 10.036", "Si 3.839 0.001 10.037", "Si 7.689 0.001 10.037", "Si 7.689 3.850 10.036", "Si 3.850 1.925 8.679", "Si 3.850 5.775 8.679", "Si 0.000 1.925 8.679", "Si 0.000 5.775 8.679", "Si 5.775 1.925 7.318", "Si 5.775 5.775 7.318", "Si 1.925 1.925 7.318", "Si 1.925 5.775 7.318", "H 5.775 0.771 6.384", "H 5.775 3.079 6.384", "H 5.775 6.929 6.384", "H 5.775 4.621 6.384", "H 1.925 3.079 6.384", "H 1.925 0.771 6.384", "H 1.925 4.621 6.384", "H 1.925 6.929 6.384", "Si 2.590 0.466 43.257", "Si 2.242 3.415 42.858", "Si 4.225 0.126 38.258", "Si 5.545 4.473 40.098", "Si 4.369 4.126 49.253", "Si 5.148 4.553 43.057", "Si 2.013 3.015 51.055", "Si 2.467 4.176 39.945", "Si 6.465 7.552 40.151", "Si 1.561 7.623 50.669", "Si 7.090 1.276 45.582", "Si 1.227 6.659 45.683", "Si 6.255 0.644 50.595", "Si 7.627 4.057 44.633", "Si 5.651 0.030 43.070", "Si 5.020 1.433 47.886", "Si 6.701 3.592 51.201", "Si 0.096 3.756 38.059", "Si 3.065 6.676 48.119", "Si 1.833 7.234 40.283", "H 6.533 4.315 52.465", "H 2.274 3.100 52.499", "H 2.160 6.969 51.837", "H 5.153 7.504 51.079", "O 2.324 6.208 46.768", "O 3.147 3.852 50.273", "O 1.999 6.858 49.316", "O 2.158 0.050 41.766", "O 5.754 1.441 46.459", "O 6.261 2.039 51.434", "O 0.400 0.218 46.273", "O 2.275 3.236 41.247", "O 6.073 3.905 44.199", "O 5.497 6.125 43.105", "O 6.637 3.724 39.186", "O 7.649 7.562 50.820", "O 7.577 2.451 37.153", "O 2.947 0.065 39.245", "O 0.164 2.702 45.487", "O 6.083 0.993 49.023", "O 4.032 3.809 36.553", "O 7.637 7.650 36.334", "O 3.805 0.381 47.850", "O 0.346 7.685 39.823", "O 0.211 5.411 45.467", "O 6.690 0.643 44.140", "O 5.954 6.026 40.141", "O 3.579 4.230 43.321", "O 1.896 5.629 40.332", "O 6.183 0.477 41.613", "O 5.573 3.930 41.622", "O 0.554 3.650 50.724", "O 4.534 6.362 37.594", "O 2.066 1.465 50.578", "O 1.968 7.112 44.309", "O 3.872 1.209 37.125", "O 7.698 5.117 37.172", "O 4.135 5.530 48.501", "O 5.765 4.254 50.058", "O 0.906 4.185 43.339", "O 5.556 0.612 39.046", "O 4.453 2.914 48.189", "O 4.188 0.599 43.379", "O 1.576 3.631 38.714", "O 2.094 1.967 43.545", "O 4.035 4.245 39.541", "H 2.635 5.843 36.148"]}, "notes_on_the_results": {"warnings": ["At the interface r²SCAN puts H 0.61 eV lower in place of O, so the main values aren't those of its lowest site.", "In r²SCAN a site at the interface is only 0.07 eV over the interface's lowest and gives a shift of +0.02 eV, so the shift hangs on which is taken.", "In r²SCAN a site at the interface is only 0.06 eV over the interface's lowest and gives a shift of −0.56 eV, so the shift hangs on which is taken.", "In r²SCAN a site at the interface is only 0.10 eV over the interface's lowest and gives a shift of −0.56 eV, so the shift hangs on which is taken."]}, "run_times": ["r²SCAN relaxation in our DFT code, 56 runs (162 to 325 atoms): 82 to 2,569 s each on 16 vCPUs (AMD EPYC, Intel Xeon).", "search of the dopant's sites with the learned potential PET-MAD (162 atoms): 1,289 s on 16 vCPUs (AMD EPYC).", "r²SCAN single point in our DFT code, 24 runs (2 to 325 atoms): 4 to 383 s each on 16 vCPUs (AMD EPYC).", "r²SCAN single point in our DFT code, 12 runs (162 to 325 atoms): 222 to 511 s each on 32 vCPUs (AMD EPYC).", "HSE06 single point in our DFT code, 7 runs (162 to 163 atoms): 182 to 825 s each on 32 vCPUs (AMD EPYC).", "HSE06 single point in our DFT code, 7 runs (2 to 163 atoms): 7 to 291 s each on 16 vCPUs (AMD EPYC).", "run in our DFT code that needed a larger machine (163 atoms): 332 s on 16 vCPUs (AMD EPYC).", "r²SCAN relaxation in our DFT code, 2 runs (325 atoms): 310 to 612 s each on 32 vCPUs (AMD EPYC).", "r²SCAN band edges of a bulk crystal in our DFT code, 2 runs (2 atoms): 4 to 5 s each on 16 vCPUs (AMD EPYC).", "HSE06 band edges of a bulk crystal in our DFT code (2 atoms): 6 s on 16 vCPUs (AMD EPYC)."]}